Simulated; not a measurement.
{"formula": "Cs2PaNpSe6", "space_group": "Fm-3m", "property": "orbital make-up of the electronic states", "method": {"name": "r²SCAN+rVV10, with Löwdin's projections of the states", "program": "our DFT code", "known_error": "In our tests on 61 crystals, our DFT code and VASP agreed within 0.05 eV on a centre and 1 point on a share nine times in ten, but another choice of orbitals often changes a share by 10 to 60% of itself, and typically moves a centre by 0.1 eV, or by 0.3 for an early metal's d and 0.7 for a metal's p."}, "notes": ["Our DFT code projects the states on free atoms' orbitals, made orthogonal by Löwdin's method, and our own script averages over energy, so counts and shares are approximate.", "A shell's centre is the mean energy of the middle 80% of its filled states, over all its element's atoms, and its marks are the means around their 10% and 90% points. Its count includes its share of the bonds, so a formally empty shell has one too.", "Energies are from the Fermi level, and states are counted down to −12 eV, or −17 for Cs 5p, Pa 6d, Np 6d and Se 4p. A shell may have gaps between its marks, so its centre is a mean and needn't be a level. Weight in a distant band can pull a mark far out, and the centre too.", "In reality the 5f states of Pa and Np are much changed by spin–orbit coupling and by correlation, which are left out, so their figures are only a rough guide.", "Densities of states are of both spins, and are converged to about 5%, except beside narrow peaks and in dips. Those at the Fermi level are averaged over about 0.1 eV, so beside a steep edge they take in its tail.", "The empty d shell of Cs isn't projected on, though those of Ca, Sr and Ba are. So the other atoms' figures take in part of that weight, and can read up to about a fifth higher than they would beside one of those three.", "The rest of the states lies in shells that aren't named, such as most elements' outer s, or in no orbital, as between the atoms. Most metals' empty p shells aren't projected on, so their neighbours' counts and shares take in part of that weight.", "The d shells of Pa and Np are wide enough to take in part of the neighbours' states, so their weight in the filled states and at the Fermi level can be too high.", "These states are calculated without spin–orbit coupling, which would split Cs 5p and Se 4p.", "The remaining notes are on the crystal's structure and ground state.", "Few compounds of Pa have been made, so a missing competing phase is likelier than usual.", "A partly filled 5f shell has several states in r²SCAN, and a calculation can end in one that is up to 0.1 eV per atom above the lowest, with another gap and another ranking of the magnetic orders.", "The ground state's moments on neptunium are the spins alone, without the orbital moments that spin–orbit coupling brings. The real moments on neptunium, and their order, may be quite different, or they may vanish.", "r²SCAN puts the filled 5f levels of protactinium and neptunium too high and the empty ones too low, which can close a gap.", "r²SCAN+rVV10 can give a metal moments that are too large, or that the real one lacks, and can choose the wrong order."], "caution": "The crystal's structure or ground state is in some doubt; see the notes after the results.", "structure": {"cell": {"a": 11.005}, "sites": [["Cs", "8c", 0.25, 0.25, 0.25], ["Pa", "4a", 0, 0, 0], ["Np", "4b", 0.5, 0.5, 0.5], ["Se", "24e", 0.2486, 0, 0]], "relaxed_in": "r²SCAN+rVV10", "starting_structure": "a calculated one from the Alexandria database"}, "values": {"filled_shells": {"Cs 5p": {"electrons_per_atom": 6.0, "centre_eV": -7.61, "lower_mark_eV": -7.7, "upper_mark_eV": -7.5}, "Pa 6d": {"electrons_per_atom": 2.9, "centre_eV": null, "lower_mark_eV": null, "upper_mark_eV": -1.7}, "Pa 5f": {"electrons_per_atom": 1.8, "centre_eV": -1.26, "lower_mark_eV": -2.6, "upper_mark_eV": -0.5}, "Np 6d": {"electrons_per_atom": 2.5, "centre_eV": null, "lower_mark_eV": null, "upper_mark_eV": -1.6}, "Np 5f": {"electrons_per_atom": 4.0, "centre_eV": -0.98, "lower_mark_eV": -1.8, "upper_mark_eV": -0.3}, "Se 4p": {"electrons_per_atom": 4.4, "centre_eV": -1.77, "lower_mark_eV": -3.1, "upper_mark_eV": -0.6}}, "states_at_the_fermi_level_per_eV_per_atom": 0.63, "mean_states_per_eV_per_atom_in_ranges_from_the_fermi_level": {"−1.5 to 0 eV": 1.05, "−0.3 to 0 eV": 0.64, "0 to 0.3 eV": 0.34, "0 to 1.5 eV": 0.33}, "shares_at_the_fermi_level_percent": {"Se 4p": 79, "Np 5f": 16, "Pa 5f": 3, "the rest": 1}, "states_at_the_fermi_level_per_eV_per_atom_of_its_element": {"Pa 6d": 0.009, "Pa 5f": 0.19, "Np 6d": 0.03, "Np 5f": 1.02, "Se 4p": 0.83}}, "ground_state": {"method": "r²SCAN+rVV10", "program": "our DFT code", "energy_above_hull_meV_per_atom": 46, "magnetic_order": "antiferromagnetic", "kind_of_order_is_decided_in_this_method": false}, "notes_on_the_results": {"notes": ["Part of Pa 6d lies far down, among the s bands, which pull its lower mark down to −12.0 eV, and can pull its centre too, which comes out at −3.95 eV, so neither is given as a value.", "Part of Np 6d lies far down, among the s bands, which pull its lower mark down to −11.9 eV, and can pull its centre too, which comes out at −3.79 eV, so neither is given as a value.", "Within 1.5 eV of the Fermi level the density of states, per eV and atom and averaged over about 0.1 eV, is highest (1.79) at −1.15 eV. It stays above half of that from −2.83 to −0.83 eV, which reaches beyond those 1.5 eV. Unaveraged, it is under 0.002, as in a gap or a very light band, from about +0.23 to +0.98 eV.", "The remaining notes are on the crystal's structure and ground state.", "Its orders lie further apart than couplings of spins could put them, mostly by their fillings of the 5f orbitals, so the order is in doubt."]}, "run_times": {"this_property": ["Our DFT code, r²SCAN+rVV10 single point with density of states (20 atoms, 6×6×6 k-mesh, 10×10×10 k-mesh for the density of states, spin-polarised): 8.9 min on 16 vCPUs (Intel Xeon)."]}}